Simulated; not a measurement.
{"material": "ZrO2 with Sc on 6.25% of the cation sites and F on 3.12% of the anion sites, stress-free", "series": ["Fluorite oxides with 2 Sc on cation sites and 2 F on anion sites, in a cell of 32 formula units, stress-free: the host changes", "ZrO2 with 2 X on cation sites and 2 F on anion sites, in a cell of 32 formula units, stress-free: the element X changes", "ZrO2 with n Sc on cation sites and n F on anion sites, in a cell of 32 formula units, stress-free: the number n changes", "ZrO2 with 2 Sc on cation sites and 2 X on anion sites, in a cell of 32 formula units, stress-free: the element X changes"], "method": "Plane-wave PAW DFT in our DFT code, with static nuclei, in a neutral periodic cell of 32 formula units, Zr30Sc2O62F2. Structures were searched with the learned potential PET-MAD, which also proposed the steps, and relaxed on r²SCAN+rVV10's forces at the k-point (¼, ¼, ¼). Values in r²SCAN, PBEsol and LDA are each relaxed again in that functional, on its own lattice, and HSE06's are single points on the r²SCAN+rVV10 structures. Energies, gaps and charges are taken on four k-points that include Γ, after a search for lower electronic states, which also tries spin in the main method, and in the others if the gap is narrow. A gap is between the last filled and the first empty level there, a defect's included. The smooth cutoff is centred at 570 eV, or 510 eV in HSE06. The cell's edges are free and its angles held, but for the monoclinic phase's own. The polar phase's long axis is a, its polar and spacer layers alternate along b, and its polar axis is c. Space groups are those of the pure oxides. Each phase was tested for a plateau by relaxing its atoms further, towards 0.001 eV/Å, and then its cell if they moved, and any fall of over 0.5 meV per formula unit was kept. The cations are in one fixed quasi-random arrangement. Coordinations are Hoppe's effective ones, with their weighted bond lengths. PET-MAD tried each compensating vacancy or guest anion on each site in turn, separately in each stress-free phase. The search for the tetragonal phase leans against forms in which Hf and Zr lose their eighth bond, and of two searches for a sevenfold phase, one that keeps it whole is preferred to one that half collapses. Two cells' levels are lined up by the mean electrostatic potential at their O atoms. There is no vibrational, surface or interface energy.", "known_errors": ["The checks against measurements give mean differences, for r²SCAN+rVV10 unless another method is named. Our marks were set beforehand. A value's is in brackets, and changes between compositions or stresses have to be within 50% of their size, with 80% going the right way.", "The polar phase's lattice constants, against measured ones of HfO2 with Ce, Y or Zr and of ZrO2: 0.6% off on 16 values (mark 1%). This met our marks.", "The HSE06 gap, against a film of Hf0.5Zr0.5O2: 6% too high on 1 value (mark 10%). This met our marks.", "The tetragonal phase's energy over the monoclinic's at 0 K, against the heats of that change in hot HfO2 and ZrO2: 28% too high on 2 values (mark 30%); the change is 98% off. This missed our marks.", "Whether the dopants with which one lab found a high remanent polarisation (Y, La, Sr, Ba, Nd, Sm and Er) favour polar over monoclinic HfO2, at 6.25%, more than those with a low one (Al, Ga, In, Mg, Co and Ni): 42 of 42 pairs go the right way. This met our marks. The order within either group wasn't tested.", "Which way HfO2's phases move with more Y, Sr, Ba, Mg or Ce, against experiment: 5 of 6 go the right way. This met our marks. The wrong one is Mg's.", "Other dopants weren't checked, nor the effects of vacancies or strain.", "VASP's r²SCAN+rVV10 differs by 6% on 23 energies (of 36 meV per formula unit on average).", "In undoped crystals, on 33 energies (of 47 meV per formula unit on average), the differences from the RPA are 6% for r²SCAN+rVV10, 33% for r²SCAN, 13% for PBEsol, 35% for LDA and 50% for HSE06.", "A doped cell's stress-free phases are searched twice, the second time harder. So a lower form may remain.", "Another quasi-random arrangement of the dopants changed 84 energies between phases by 24% on average, and 28 meV per formula unit at most."], "doubts": ["Some of these results are doubtful; see the notes after them."], "energy_over_the_polar_phase_meV_per_formula_unit": {"monoclinic (P2₁/c)": {"r²SCAN+rVV10": -32.5, "r²SCAN": -48.5, "PBEsol": -50.9, "LDA": -38.1, "HSE06": -61.7, "methods_agree_on_the_sign": "yes"}, "antipolar orthorhombic (Pbca)": {"r²SCAN+rVV10": -12.6, "r²SCAN": -8.8, "PBEsol": -10.0, "LDA": -12.1, "HSE06": -6.2, "methods_agree_on_the_sign": "yes"}, "tetragonal (P4₂/nmc)": {"r²SCAN+rVV10": 33.0, "r²SCAN": 36.2, "PBEsol": 31.6, "LDA": 16.5, "HSE06": 37.5, "methods_agree_on_the_sign": "yes"}, "non-polar orthorhombic (Pbcn)": {"r²SCAN+rVV10": 113.4, "r²SCAN": 76.4, "PBEsol": 109.6, "HSE06": 51.3, "methods_agree_on_the_sign": "yes among these, but there is no value in LDA"}}, "lowest_of_these": {"r²SCAN+rVV10": "monoclinic", "r²SCAN": "monoclinic", "PBEsol": "monoclinic", "LDA": "monoclinic", "HSE06": "monoclinic"}, "r²SCAN+rVV10_over_the_polar_phase_in_two_other_quasi_random_arrangements_searched_once_meV_per_formula_unit": [{"monoclinic": -32.4, "antipolar": -10.4, "tetragonal": 31.4}, {"monoclinic": -33.6, "antipolar": -12.3, "tetragonal": 32.3}], "changes": {"from": "ZrO2, stress-free", "the monoclinic (P2₁/c) phase's energy over the polar phase's, in meV per formula unit": {"r²SCAN+rVV10": 1.7, "r²SCAN": 1.9, "PBEsol": 1.8, "LDA": 1.4, "HSE06": 1.0, "methods_agree_on_the_sign": "too close to tell"}, "the antipolar orthorhombic (Pbca) phase's energy over the polar phase's, in meV per formula unit": {"r²SCAN+rVV10": 1.2, "r²SCAN": 1.2, "PBEsol": 1.2, "LDA": 1.1, "HSE06": 1.2, "methods_agree_on_the_sign": "too close to tell"}, "the tetragonal (P4₂/nmc) phase's energy over the polar phase's, in meV per formula unit": {"r²SCAN+rVV10": 6.2, "r²SCAN": 5.8, "PBEsol": 5.6, "LDA": 6.4, "HSE06": 5.8, "methods_agree_on_the_sign": "yes"}, "the polar phase's gap, in eV": {"r²SCAN+rVV10": 0.0, "r²SCAN": 0.0, "PBEsol": 0.0, "LDA": 0.0, "HSE06": 0.01, "methods_agree_on_the_sign": "too close to tell"}, "the polar phase's last filled and first empty levels, in eV": {"HSE06": [-0.01, 0.0]}}, "phases": {"polar orthorhombic (Pca2₁)": {"search": "PET-MAD relaxed 171 starts, of which 171 kept this phase, and r²SCAN+rVV10 refined 15.", "r²SCAN+rVV10": {"a_b_c_A": [5.267, 5.058, 5.087], "volume_per_cation_site_A3": 33.87, "by_element": {"Sc": {"coordination": 6.9, "bond_A": 2.15, "bader_charge_e": 2.14}, "Zr": {"coordination": 6.7, "bond_A": 2.145, "bader_charge_e": 2.69}, "O": {"coordination": 3.4, "bond_A": 2.142, "bader_charge_e": -1.34}, "F": {"coordination": 2.9, "bond_A": 2.218, "bader_charge_e": -0.82}}, "mean_anion_shifts_from_fluorite_A": {"tetragonal_along_a": 0.357, "polar_along_c": 0.286, "antipolar_along_c": 0.284}, "rms_shift_from_the_pure_phase_A": 0.05}, "r²SCAN": {"a_b_c_A": [5.282, 5.069, 5.101]}, "PBEsol": {"a_b_c_A": [5.254, 5.048, 5.075]}, "LDA": {"a_b_c_A": [5.209, 5.013, 5.034]}, "gap_eV": {"r²SCAN+rVV10": 4.4, "r²SCAN": 4.4, "PBEsol": 3.87, "LDA": 3.9, "HSE06": 5.53}, "lowest_sites_found": [{"what": "F", "bonded_sites": ["Sc", "Zr", "Zr"], "nearest_dopant_A": 2.0}, {"what": "F", "bonded_sites": ["Sc", "Zr", "Zr"], "nearest_dopant_A": 2.0}]}, "monoclinic (P2₁/c)": {"search": "PET-MAD relaxed 171 starts, of which 171 kept this phase, and r²SCAN+rVV10 refined 11.", "r²SCAN+rVV10": {"a_b_c_A": [5.303, 5.136, 5.216], "angles_deg": [90.0, 90.0, 99.3], "volume_per_cation_site_A3": 35.05, "by_element": {"Sc": {"coordination": 6.8, "bond_A": 2.147, "bader_charge_e": 2.14}, "Zr": {"coordination": 6.7, "bond_A": 2.14, "bader_charge_e": 2.68}, "O": {"coordination": 3.5, "bond_A": 2.14, "bader_charge_e": -1.34}, "F": {"coordination": 2.9, "bond_A": 2.191, "bader_charge_e": -0.81}}}, "r²SCAN": {"a_b_c_A": [5.335, 5.158, 5.211], "angles_deg": [90.0, 90.0, 99.4]}, "PBEsol": {"a_b_c_A": [5.3, 5.132, 5.2], "angles_deg": [90.0, 90.0, 99.6]}, "LDA": {"a_b_c_A": [5.247, 5.09, 5.168], "angles_deg": [90.0, 90.0, 99.6]}, "gap_eV": {"r²SCAN+rVV10": 4.2, "r²SCAN": 4.23, "PBEsol": 3.66, "LDA": 3.66, "HSE06": 5.28}, "last_filled_and_first_empty_levels'_shifts_from_the_polar_phase_eV": {"HSE06": [-0.01, -0.25]}, "lowest_sites_found": [{"what": "F", "bonded_sites": ["Sc", "Zr", "Zr"], "nearest_dopant_A": 2.0}, {"what": "F", "bonded_sites": ["Sc", "Zr", "Zr"], "nearest_dopant_A": 2.0}]}, "antipolar orthorhombic (Pbca)": {"search": "PET-MAD relaxed 171 starts, of which 171 kept this phase, and r²SCAN+rVV10 refined 11.", "r²SCAN+rVV10": {"a_b_c_A": [5.255, 5.03, 5.088], "volume_per_cation_site_A3": 33.62, "by_element": {"Sc": {"coordination": 7.0, "bond_A": 2.154, "bader_charge_e": 2.14}, "Zr": {"coordination": 6.8, "bond_A": 2.148, "bader_charge_e": 2.69}, "O": {"coordination": 3.5, "bond_A": 2.145, "bader_charge_e": -1.34}, "F": {"coordination": 2.9, "bond_A": 2.217, "bader_charge_e": -0.82}}}, "r²SCAN": {"a_b_c_A": [5.265, 5.043, 5.102]}, "PBEsol": {"a_b_c_A": [5.244, 5.02, 5.076]}, "LDA": {"a_b_c_A": [5.205, 4.983, 5.034]}, "gap_eV": {"r²SCAN+rVV10": 4.34, "r²SCAN": 4.33, "PBEsol": 3.8, "LDA": 3.83, "HSE06": 5.47}, "last_filled_and_first_empty_levels'_shifts_from_the_polar_phase_eV": {"HSE06": [-0.11, -0.16]}, "lowest_sites_found": [{"what": "F", "bonded_sites": ["Sc", "Zr", "Zr"], "nearest_dopant_A": 2.0}, {"what": "F", "bonded_sites": ["Sc", "Zr", "Zr"], "nearest_dopant_A": 2.0}]}, "tetragonal (P4₂/nmc)": {"search": "PET-MAD relaxed 171 starts, of which 171 kept this phase, and r²SCAN+rVV10 refined 18.", "r²SCAN+rVV10": {"a_b_c_A": [5.2, 5.083, 5.083], "volume_per_cation_site_A3": 33.59, "by_element": {"Sc": {"coordination": 6.1, "bond_A": 2.12, "bader_charge_e": 2.14}, "Zr": {"coordination": 6.7, "bond_A": 2.154, "bader_charge_e": 2.7}, "O": {"coordination": 3.3, "bond_A": 2.151, "bader_charge_e": -1.35}, "F": {"coordination": 2.7, "bond_A": 2.21, "bader_charge_e": -0.82}}, "rms_shift_from_the_pure_phase_A": 0.09, "share_of_Hf_and_Zr_with_eight_bonds_of_those_that_vacancies_allow": 1}, "r²SCAN": {"a_b_c_A": [5.226, 5.095, 5.095]}, "PBEsol": {"a_b_c_A": [5.179, 5.071, 5.071]}, "LDA": {"a_b_c_A": [5.11, 5.032, 5.032]}, "gap_eV": {"r²SCAN+rVV10": 4.6, "r²SCAN": 4.63, "PBEsol": 4.03, "LDA": 3.98, "HSE06": 5.71}, "last_filled_and_first_empty_levels'_shifts_from_the_polar_phase_eV": {"HSE06": [-0.16, 0.02]}, "lowest_sites_found": [{"what": "F", "bonded_sites": ["Sc", "Zr", "Zr", "Zr"], "nearest_dopant_A": 2.1}, {"what": "F", "bonded_sites": ["Sc", "Zr", "Zr", "Zr"], "nearest_dopant_A": 2.1}]}, "non-polar orthorhombic (Pbcn)": {"search": "PET-MAD relaxed 171 starts, of which 171 kept this phase, and r²SCAN+rVV10 refined 15.", "r²SCAN+rVV10": {"a_b_c_A": [5.63, 5.015, 5.193], "volume_per_cation_site_A3": 36.66, "by_element": {"Sc": {"coordination": 5.9, "bond_A": 2.095, "bader_charge_e": 2.15}, "Zr": {"coordination": 5.7, "bond_A": 2.093, "bader_charge_e": 2.7}, "O": {"coordination": 2.9, "bond_A": 2.092, "bader_charge_e": -1.35}, "F": {"coordination": 2.8, "bond_A": 2.22, "bader_charge_e": -0.82}}}, "r²SCAN": {"a_b_c_A": [5.721, 4.985, 5.236]}, "PBEsol": {"a_b_c_A": [5.67, 4.983, 5.199]}, "gap_eV": {"r²SCAN+rVV10": 5.02, "r²SCAN": 4.95, "PBEsol": 4.44, "HSE06": 6.16}, "last_filled_and_first_empty_levels'_shifts_from_the_polar_phase_eV": {"HSE06": [-0.32, 0.31]}, "lowest_sites_found": [{"what": "F", "bonded_sites": ["Sc", "Zr", "Zr"], "nearest_dopant_A": 2.0}, {"what": "F", "bonded_sites": ["Sc", "Zr", "Zr"], "nearest_dopant_A": 2.0}]}}, "r²SCAN+rVV10_structure_of_the_polar_phase": {"cell_A": [[10.534, 0.0, 0.0], [0.0, 10.115, 0.0], [0.0, 0.0, 10.173]], "fractional_positions": {"Sc": "0.0226 0.0192 0.0069; 0.2276 0.5204 0.2548", "Zr": "0.0158 0.0089 0.4984; 0.9857 0.2438 0.2486; 0.9844 0.2403 0.7502; 0.0168 0.5090 0.0030; 0.0174 0.5066 0.4972; 0.9854 0.7436 0.2491; 0.9868 0.7360 0.7424; 0.2337 0.0094 0.2499; 0.2322 0.0060 0.7505; 0.2632 0.2375 0.9915; 0.2647 0.2423 0.5004; 0.2341 0.5075 0.7499; 0.2635 0.7428 0.0000; 0.2662 0.7413 0.4986; 0.5158 0.0082 0.0015; 0.5154 0.0072 0.5011; 0.4918 0.2382 0.2543; 0.4856 0.2402 0.7494; 0.5115 0.5080 0.0001; 0.5139 0.5093 0.4987; 0.4821 0.7401 0.2496; 0.4837 0.7414 0.7497; 0.7383 0.0080 0.2486; 0.7363 0.0089 0.7502; 0.7678 0.2402 0.9990; 0.7665 0.2414 0.5005; 0.7346 0.5077 0.2510; 0.7340 0.5077 0.7515; 0.7578 0.7374 0.0031; 0.7650 0.7412 0.5001", "O": "0.1373 0.1485 0.1254; 0.1164 0.1458 0.3751; 0.1333 0.1424 0.6250; 0.1200 0.1488 0.8741; 0.0681 0.4116 0.1800; 0.1835 0.4099 0.4324; 0.0660 0.4098 0.6807; 0.1854 0.4116 0.9323; 0.1298 0.6511 0.1244; 0.1161 0.6465 0.3758; 0.1334 0.6439 0.6246; 0.1134 0.6444 0.8744; 0.0661 0.9138 0.1851; 0.1849 0.9116 0.4315; 0.0652 0.9080 0.6799; 0.1808 0.9097 0.9294; 0.3854 0.1149 0.1249; 0.3668 0.1073 0.3746; 0.3845 0.1058 0.6253; 0.3670 0.1034 0.8744; 0.4335 0.3397 0.4295; 0.3161 0.3386 0.6831; 0.4321 0.3388 0.9324; 0.3825 0.6072 0.1244; 0.3666 0.6076 0.3756; 0.3832 0.6051 0.6254; 0.3641 0.6069 0.8747; 0.3179 0.8438 0.1788; 0.4336 0.8408 0.4301; 0.3166 0.8394 0.6802; 0.4347 0.8407 0.9303; 0.6365 0.1436 0.1266; 0.6176 0.1427 0.3761; 0.6343 0.1441 0.6259; 0.6162 0.1428 0.8765; 0.5615 0.4093 0.1817; 0.6821 0.4085 0.4294; 0.5657 0.4098 0.6809; 0.6831 0.4105 0.9316; 0.6321 0.6423 0.1261; 0.6160 0.6445 0.3756; 0.6341 0.6432 0.6263; 0.6132 0.6432 0.8767; 0.5675 0.9096 0.1804; 0.6849 0.9099 0.4309; 0.5673 0.9092 0.6805; 0.6875 0.9091 0.9316; 0.8854 0.1091 0.1257; 0.8667 0.1060 0.3756; 0.8840 0.1054 0.6247; 0.8672 0.1065 0.8743; 0.8158 0.3416 0.1802; 0.9325 0.3401 0.4298; 0.8159 0.3400 0.6806; 0.9331 0.3430 0.9291; 0.8818 0.6067 0.1245; 0.8656 0.6060 0.3746; 0.8842 0.6037 0.6240; 0.8645 0.6149 0.8750; 0.8171 0.8400 0.1771; 0.9334 0.8395 0.4321; 0.8178 0.8386 0.6843", "F": "0.3145 0.3445 0.1824; 0.9359 0.8437 0.9328"}}, "notes_on_the_results": {"doubts": ["In LDA, the Pbcn phase relaxed to a structure nearer to the tetragonal phase. It ended 0.07 Å rms from the pure tetragonal phase, with 0 atoms over 0.7 Å from its sites, and 6% of the way to the antipolar phase."]}, "run_times": ["one phase's search with PET-MAD, and its r²SCAN+rVV10 relaxations in our DFT code, 20 runs (96 atoms): 437 to 3,283 s each on 8 vCPUs (AMD EPYC, Intel Xeon).", "tighter r²SCAN+rVV10 relaxations of the phases in our DFT code, 13 runs (96 atoms): 41 to 235 s each on 8 vCPUs (AMD EPYC, Intel Xeon).", "r²SCAN+rVV10 single points in our DFT code, with a search for lower electronic states and Bader charges (96 atoms): 1,988 s on 8 vCPUs (Intel Xeon).", "the phases, bands and saddle relaxed again in r²SCAN, in our DFT code, with steps from PET-MAD (96 atoms): 4,836 s on 8 vCPUs (Intel Xeon).", "tighter r²SCAN relaxations of the phases in our DFT code (96 atoms): 280 s on 8 vCPUs (Intel Xeon).", "r²SCAN single points in our DFT code, with a search for lower electronic states (96 atoms): 1,219 s on 8 vCPUs (Intel Xeon).", "the phases, bands and saddle relaxed again in PBEsol, in our DFT code, with steps from PET-MAD (96 atoms): 1,205 s on 8 vCPUs (AMD EPYC).", "tighter PBEsol relaxations of the phases in our DFT code (96 atoms): 265 s on 8 vCPUs (Intel Xeon).", "PBEsol single points in our DFT code, with a search for lower electronic states (96 atoms): 183 s on 8 vCPUs (Intel Xeon).", "the phases, bands and saddle relaxed again in LDA, in our DFT code, with steps from PET-MAD (96 atoms): 2,742 s on 8 vCPUs (Intel Xeon).", "tighter LDA relaxations of the phases in our DFT code (96 atoms): 397 s on 8 vCPUs (Intel Xeon).", "LDA single points in our DFT code, with a search for lower electronic states (96 atoms): 143 s on 8 vCPUs (Intel Xeon).", "HSE06 single points in our DFT code, with a search for lower electronic states (96 atoms): 3,643 s on 16 vCPUs (Intel Xeon).", "r²SCAN+rVV10 single points in our DFT code, with a search for lower electronic states, 3 runs (96 atoms): 198 to 363 s each on 8 vCPUs (AMD EPYC 9755, Intel Xeon).", "HSE06 single points in our DFT code, with a search for lower electronic states (96 atoms): 65 s on one H100."]}